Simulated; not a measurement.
{"formula": "Ti2MnAl", "space_group": "P4/mmm", "property": "orbital make-up of the electronic states", "method": {"name": "r²SCAN, with Löwdin's projections of the states", "program": "our DFT code", "known_error": "In our tests on 61 crystals, our DFT code and VASP agreed within 0.05 eV on a centre and 1 point on a share nine times in ten, but another choice of orbitals often changes a share by 10 to 60% of itself, and typically moves a centre by 0.1 eV, or by 0.3 for an early metal's d and 0.7 for a metal's p."}, "notes": ["Our DFT code projects the states on free atoms' orbitals, made orthogonal by Löwdin's method, and our own script averages over energy, so counts and shares are approximate.", "A shell's centre is the mean energy of the middle 80% of its filled states, over all its element's atoms, and its marks are the means around their 10% and 90% points. Its count includes its share of the bonds, so a formally empty shell has one too.", "Energies are from the Fermi level, and states are counted down to −12 eV, or −17 for Ti 3d and Al 3p. A shell may have gaps between its marks, so its centre is a mean and needn't be a level. Weight in a distant band can pull a mark far out, and the centre too.", "Densities of states are of both spins, and are converged to about 5%, except beside narrow peaks and in dips. Those at the Fermi level are averaged over about 0.1 eV, so beside a steep edge they take in its tail.", "The rest of the states lies in shells that aren't named, such as most elements' outer s, or in no orbital, as between the atoms. Most metals' empty p shells aren't projected on, so their neighbours' counts and shares take in part of that weight."], "values": {"filled_shells": {"Ti 3d": {"electrons_per_atom": 3.0, "centre_eV": -2.0, "lower_mark_eV": -3.9, "upper_mark_eV": -0.6}, "Mn 3d": {"electrons_per_atom": 6.0, "centre_eV": -1.75, "lower_mark_eV": -3.0, "upper_mark_eV": -0.9}, "Al 3p": {"electrons_per_atom": 2.6, "centre_eV": -3.02, "lower_mark_eV": -6.3, "upper_mark_eV": -1.0}}, "states_at_the_fermi_level_per_eV_per_atom": 0.32, "mean_states_per_eV_per_atom_in_ranges_from_the_fermi_level": {"−1.5 to 0 eV": 0.88, "−0.3 to 0 eV": 0.34, "0 to 0.3 eV": 0.35, "0 to 1.5 eV": 1.16}, "shares_at_the_fermi_level_percent": {"Ti 3d": 79, "Mn 3d": 10, "Al 3p": 4, "the rest": 7}, "states_at_the_fermi_level_per_eV_per_atom_of_its_element": {"Ti 3d": 0.5, "Mn 3d": 0.13, "Al 3p": 0.046}}, "structure": {"cell": {"a": 3.06, "c": 6.18}, "sites": [["Ti", "2g", 0, 0, 0.2245], ["Mn", "1c", 0.5, 0.5, 0], ["Al", "1d", 0.5, 0.5, 0.5]], "relaxed_in": "r²SCAN", "starting_structure": "a calculated one from the Open Quantum Materials Database"}, "ground_state": {"method": "r²SCAN", "program": "our DFT code", "energy_above_hull_meV_per_atom": 51, "magnetic_order": "none"}, "notes_on_the_results": {"notes": ["Within 1.5 eV of the Fermi level the density of states, per eV and atom and averaged over about 0.1 eV, is highest (1.99) at +1.05 eV. Within 1.5 eV of the Fermi level it is lowest (0.26) at +0.10 eV.", "The remaining notes are on the crystal's structure and ground state.", "The crystal lies 51 meV per atom above another structure of this formula, one from the Materials Project in space group F-43m."]}, "run_times": {"this_property": ["Our DFT code, r²SCAN single point with density of states (4 atoms, 864 k-points, 4,851-point k-mesh for the density of states): 19 s on 4 vCPUs (AMD EPYC)."]}}